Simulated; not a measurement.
{"formula": "Rb3NaTe2", "space_group": "Ibam", "property": "refractive index and optical absorption", "method": {"name": "r²SCAN+rVV10 by independent particles, moved to HSE06's gap, without excitons, local fields, phonons or spin–orbit coupling", "program": "dft", "known_error": "In our tests on 54 crystals with direct gaps over 1.2 eV, it missed the refractive index measured below the gap by 3% on average, while Abbe numbers were about a quarter too high, and absorption near the edge was often only half the measured."}, "notes": ["If p, d or f levels of Te form a band edge, spin–orbit coupling mixes them, which can brighten a weak or forbidden transition, though not one that parity forbids, and can shrink the spread between polarisations.", "The onsets share the error of HSE06's gap. In our tests on 150 semiconductors to which it gave 1 to 4 eV, HSE06 missed the measured gap by 0.3 eV on average, and was up to about 1 eV too narrow in ionic ones.", "The remaining notes are on the crystal's structure and ground state.", "The gap in r²SCAN+rVV10 is typically 20 to 30% too narrow, by our tests.", "With spin–orbit coupling a gap in r²SCAN+rVV10 is usually too narrow, so it needn't be nearer the real one than the gap without."], "caution": "Some of these results are doubtful; see the notes after them.", "values": {"refractive_index_at_long_wavelengths": 1.99, "electronic_permittivity": 3.94, "refractive_index_at_589_nm": 2.13, "refractive_index_at_589_nm_by_polarisation": {"along a": 2.13, "along b": 2.14, "along c": 2.11}, "birefringence_at_long_wavelengths": 0.025, "birefringence_at_589_nm": 0.03, "abbe_number": null, "onset_of_direct_absorption_at_1_per_μm_eV": 2.76, "onset_above_band_gap_eV": 0.1, "onset_of_direct_absorption_at_10_per_μm_eV": 3.63, "direct_absorption_at_589_nm_per_μm": 0, "efficiency_of_an_ideal_solar_cell_0.5_μm_thick_by_direct_absorption_percent": 7.4}, "structure": {"cell": {"a": 7.969, "b": 17.207, "c": 7.384}, "sites": [["Rb", "4a", 0, 0, 0.25], ["Rb", "8j", 0.2246, 0.322, 0], ["Na", "4b", 0.5, 0, 0.25], ["Te", "8j", 0.2152, 0.6141, 0]], "relaxed_in": "r²SCAN+rVV10", "starting_structure": "a calculated one from the Alexandria database"}, "ground_state": {"method": "r²SCAN+rVV10", "program": "dft", "energy_above_hull_meV_per_atom": 42, "magnetic_order": "none"}, "notes_on_the_results": {"notes": ["Every transition is moved up by 0.35 eV, which makes the least direct gap 2.66 eV, as in HSE06. That is also its band gap.", "The transition across r²SCAN+rVV10's least direct gap, at Γ, is forbidden or nearly so: its Kane energy 2|p|²/m is under 0.01 eV. The first transition at that point whose mean Kane energy is 1 eV or more lies 0.07 eV higher.", "Some polarisation reaches 1 per μm at 2.74 eV, and at 2.92 eV all of them do, a spread of 0.18 eV. By axis, it is first reached at 2.75 eV along a, 2.92 eV along b and 2.74 eV along c.", "Up to 10 eV, the mean ε₂, smoothed by 0.1 eV, has peaks of 7.7 at 4.5 eV and 5.1 at 6.0 eV.", "The mean index rises by 0.1423 from 656 to 486 nm, for an Abbe number of 7.9, which doesn't count, since the crystal absorbs at or near those wavelengths.", "Sunlight (AM1.5G) offers 4.4 mA/cm² above the band gap of 2.66 eV, of which a film 500 nm thick on a mirror, with no reflection at its front, absorbs 3.4. With only the radiative loss of a perfect absorber with that gap, a film's efficiency would be 7.4%.", "Spin–orbit coupling, which is left out, narrows the least direct gap by 0.19 eV, and may move the onsets by as much."]}, "run_times": {"this_property": ["HSE06 single point with band energies (12 atoms, 3×3×3 k-mesh, bands at 6 k-points): 38 s on 16 vCPUs (Intel Xeon).", "r²SCAN+rVV10 single point with independent-particle optics (12 atoms, 32 k-points, 152 bands, k·p interpolation between the k-points): 2.1 min on 4 vCPUs (Intel Xeon).", "r²SCAN+rVV10 single point with independent-particle optics (12 atoms, 32 k-points, 1 k-point for the optics, 27 empty bands): 76 s on 4 vCPUs (Intel Xeon).", "Together these used 24 vCPU-minutes."]}}